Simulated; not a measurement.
{"formula": "CaAg2Au", "space_group": "P2_1/c", "property": "orbital make-up of the electronic states", "method": {"name": "r²SCAN, with Löwdin's projections of the states", "program": "our DFT code", "known_error": "In our tests on 61 crystals, our DFT code and VASP agreed within 0.05 eV on a centre and 1 point on a share nine times in ten, but another choice of orbitals often changes a share by 10 to 60% of itself, and typically moves a centre by 0.1 eV, or by 0.3 for an early metal's d and 0.7 for a metal's p."}, "notes": ["Our DFT code projects the states on free atoms' orbitals, made orthogonal by Löwdin's method, and our own script averages over energy, so counts and shares are approximate.", "A shell's centre is the mean energy of the middle 80% of its filled states, over all its element's atoms, and its marks are the means around their 10% and 90% points. Its count includes its share of the bonds, so a formally empty shell has one too.", "Energies are from the Fermi level, and states are counted down to −12 eV. A shell may have gaps between its marks, so its centre is a mean and needn't be a level. Weight in a distant band can pull a mark far out, and the centre too.", "Densities of states are of both spins, and are converged to about 5%, except beside narrow peaks and in dips. Those at the Fermi level are averaged over about 0.1 eV, so beside a steep edge they take in its tail.", "The empty d shell of Ca is projected on for the shares, and not for the counts.", "The d shell of Ca is wide enough to take in part of the neighbours' states, so its weight at the Fermi level can be too high.", "These states are calculated without spin–orbit coupling, which would split Au 5d."], "caution": "Some of these results are doubtful; see the notes after them.", "structure": {"cell": {"a": 5.343, "b": 8.486, "c": 8.899, "beta": 123.26}, "sites": [["Ca", "4e", 0.1387, 0.0755, 0.2477], ["Ag", "4e", 0.2682, 0.0813, 0.6548], ["Ag", "4e", 0.4199, 0.1492, 0.023], ["Au", "4e", 0.2122, 0.7474, 0.6101]], "relaxed_in": "r²SCAN", "starting_structure": "a calculated one from the Alexandria database"}, "values": {"filled_shells": {"Ag 4d": {"electrons_per_atom": 9.9, "centre_eV": -4.92, "lower_mark_eV": -6.0, "upper_mark_eV": -3.6}, "Au 5d": {"electrons_per_atom": 9.8, "centre_eV": -4.5, "lower_mark_eV": -5.9, "upper_mark_eV": -3.4}}, "states_at_the_fermi_level_per_eV_per_atom": 0.32, "mean_states_per_eV_per_atom_in_ranges_from_the_fermi_level": {"−1.5 to 0 eV": 0.29, "−0.3 to 0 eV": 0.33, "0 to 0.3 eV": 0.34, "0 to 1.5 eV": 0.4}, "shares_at_the_fermi_level_percent": {"Ca 3d": 29, "Ag 4d": 5, "Au 5d": 4, "the rest": 63}, "states_at_the_fermi_level_per_eV_per_atom_of_its_element": {"Ca 3d": 0.36, "Ag 4d": 0.03, "Au 5d": 0.049}}, "ground_state": {"method": "r²SCAN", "program": "our DFT code", "energy_above_hull_meV_per_atom": 43, "magnetic_order": "none"}, "notes_on_the_results": {"notes": ["Within 1.5 eV of the Fermi level the density of states, per eV and atom and averaged over about 0.1 eV, is highest (0.46) at the upper end of that range. Within 1.5 eV of the Fermi level it is lowest (0.25) at −1.05 eV.", "The rest of the states lies in shells that aren't named, such as most elements' outer s, or in no orbital, as between the atoms. At the Fermi level it is so large that the named shells are a poor description. Most metals' empty p shells aren't projected on, so their neighbours' counts and shares take in part of that weight."]}, "run_times": {"this_property": ["Our DFT code, r²SCAN single point with density of states, 2 runs (16 atoms, 175 k-points, 936-point k-mesh for the density of states): 80 s to 2.4 min each on 16 vCPUs (Intel Xeon).", "Of these, the runs added for the analysis of the shells (methods run: r²SCAN) used 21 vCPU-minutes.", "Of these, the runs added for the analysis of the Fermi level (methods run: r²SCAN) used 38 vCPU-minutes.", "A calculation may also rest on runs that weren't added for it."]}}